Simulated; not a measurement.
{"formula": "MnS2", "space_group": "Pa-3", "property": "relaxed structure and ground state", "method": {"name": "PBE+U (U = 3.9 eV on Mn)", "program": "dft", "in_general": "The crystal is relaxed with density functional theory in a plane-wave PAW code, using PBE+U, with spin. That is PBE, a GGA functional, with Dudarev's U of 2.4 eV on V, 2.8 eV on Cr, 3.9 eV on Mn, 3.5 eV on Fe, 3.32 eV on Co, 6.2 eV on Ni, 4.38 eV on Mo and 6.2 eV on W. DFT starts from a learned potential's guess (PET-MAD or PET-OMat) where that lies near the starting structure, and from the starting structure too where the guess goes far. A few collinear magnetic orders are tried wherever a moment survives, and the relaxation keeps the starting symmetry unless such an order, or an order of the orbitals, lowers it. All this is at 0 K, for perfectly ordered crystals, without zero-point energy, spin–orbit coupling or long-range dispersion forces. Each U acts on the metal's d orbitals, made orthogonal to its neighbours' orbitals. The values are those that Wang et al. use (2021, Sci. Rep. 11, 15496), but we refitted V's, Cr's and Fe's to measured enthalpies, since theirs act on other orbitals and are too strong on these. With a U the d electrons can settle in several states. So where a magnetic ion's electrons have a choice of orbitals, or a magnet has little or no gap, the DFT code searches for the lowest state within the cell. Where its orbitals have less symmetry than the crystal, the atoms are free to follow.", "caveats": ["The U was chosen for oxides and halides. In our tests with r²SCAN and its own U on 17 magnetic insulators of Cr to Ni with S, Se or Te, the gaps missed the measured ones by 0.6 eV on average with that U, and by 0.7 without. Those of Cr and Mn stayed too narrow, and those of FePS₃, La₂Co₂O₃Se₂ and NiS₂ became about 1 eV too wide. It also gave gaps of about 1.5 eV to NiS, which is probably a metal (Panda et al., arXiv:1311.7443), and to FeS as it relaxed from NiS's structure, though its real form has 0.04 (quoted by Ricci and Bousquet, arXiv:1511.01327).", "The reference energies of O₂, F₂, Cl₂ and each metal with a U, and most values of U, were fitted to measured formation enthalpies, which may have included this crystal's."]}, "notes": ["The U was chosen for oxides and halides. In our tests with r²SCAN and its own U on 17 magnetic insulators of Cr to Ni with S, Se or Te, the gaps missed the measured ones by 0.6 eV on average with that U, and by 0.7 without. Those of Cr and Mn stayed too narrow, and those of FePS₃, La₂Co₂O₃Se₂ and NiS₂ became about 1 eV too wide. It also gave gaps of about 1.5 eV to NiS, which is probably a metal (Panda et al., arXiv:1311.7443), and to FeS as it relaxed from NiS's structure, though its real form has 0.04 (quoted by Ricci and Bousquet, arXiv:1511.01327)."], "caution": "Some of these results are doubtful; see the notes after them.", "structure": {"cell": {"a": 6.181}, "sites": [["Mn", "4a", 0, 0, 0], ["S", "8c", 0.4017, 0.4017, 0.4017]], "relaxed_in": "PBE+U (U = 3.9 eV on Mn)", "starting_structure": "a measured one from the Crystallography Open Database", "before_relaxation": {"space_group": "Pa-3", "cell": {"a": 6.097}, "sites": [["Mn", "4a", 0, 0, 0], ["S", "8c", 0.4012, 0.4012, 0.4012]]}}, "values": {"volume_Å3_per_atom": 19.68, "density_g_per_cm3": 3.35, "formation_energy_eV_per_atom": -0.623, "band_gap_eV": 1.53, "least_direct_gap_eV": 1.77, "magnetic_order": "antiferromagnetic", "net_spin_moment_μB_per_formula_unit": 0.0, "largest_atomic_spin_moment_μB": 4.45}, "measured": ["The calculation began from the structure of COD 9008044 (Zeitschrift fur Kristallographie 89 182 1934)."], "notes_on_the_results": {"notes": ["Relaxed MnS₂: space group Pa-3, 12 atoms in the primitive cell, 19.68 Å³ per atom, 3.35 g/cm³", "Neighbours: Mn has 6 S at 2.63 Å [MnS₆ octahedron, angles 87 to 93°]. S has 1 S at 2.10 Å and 3 Mn at 2.63 Å.", "Formation energy: −0.623 eV per atom, from Mn's fitted energy and orthorhombic S₈ (space group Fddd).", "Magnetism: antiferromagnetic, with no net moment. Spins are opposed in 2/3 of the Mn–Mn pairs at 4.37 Å and in 1/3 at 6.18 Å. The moments within atomic spheres, whose radii are about 0.4 of each atom's shortest bond and so grow with it, are Mn ±4.45 μB.", "This is the lowest state found from seven collinear starts. On the structure relaxed from parallel spins, rougher runs with fewer k-points give the states these energies in meV per Mn, by the share of Mn–Mn pairs that are opposed: this order (2/3 at 4.39 Å and 1/3 at 6.21 Å), −44; 2/3 at 4.39 Å and none at 6.21 Å, −43; half at 4.39 Å and all at 6.21 Å, −39; half at 4.39 Å and 2/3 at 6.21 Å, −37; parallel, 0. With each relaxed and with the full k-points, this state lies 46 meV per Mn below parallel spins. The list leaves out further states, from −32 up.", "Occupations of the d shells' natural orbitals, out of 1 for each spin, with U = 3.9 eV on Mn: Mn, majority 1.00, 0.99 × 4 and minority 0.12 × 2, 0.03, 0.02, 0.01.", "Band gap (PBE+U): 1.53 eV, indirect. The least direct gap is 1.77 eV. That is in the zone of the magnetic cell, which is twice as large as the crystal's primitive cell and folds its bands.", "The formation energy rests on energies that were fitted to oxides and halides. In our tests in r²SCAN+U such fitted energies missed the enthalpies of 11 chalcogenides and nitrides of Ti, Cr, Mn, Ce and uranium by 0.05 eV per atom on average. Several other such compounds missed by 0.25 to 0.8, and crystals like those get no formation energy here."], "on_the_method": {"caveats": ["The formation energy rests on energies that were fitted to oxides and halides. In our tests in r²SCAN+U such fitted energies missed the enthalpies of 11 chalcogenides and nitrides of Ti, Cr, Mn, Ce and uranium by 0.05 eV per atom on average."]}}, "run_times": {"this_calculation": ["The learned potential PET-OMat, first guess at the structure, which DFT may not use (12 atoms): 10 s on 4 vCPUs (Intel Xeon).", "PBE+U single point, 12 runs (spin-polarised): from 6 s (12 atoms, 54 k-points, light settings) to 44 s (24 atoms, 32 k-points, light settings) on 4 vCPUs (Intel Xeon), summing to 4.2 min.", "PBE+U single point, 2 runs (spin-polarised): 10 s (12 atoms, 256 k-points) and 21 s (24 atoms, 128 k-points) on 16 vCPUs (AMD EPYC).", "PBE+U relaxation (12 atoms, 5×5×5 k-mesh, spin-polarised, 5 steps): 27 s on 4 vCPUs (Intel Xeon).", "PBE+U relaxation, 2 runs (spin-polarised): 24 s (24 atoms, 18 k-points, 5 steps) and 31 s (12 atoms, 54 k-points, 7 steps) on 16 vCPUs.", "PBE+U single point with band energies, 3 runs (24 atoms, 128 k-points, spin-polarised): from 50 s (bands at 48 k-points) to 58 s (bands at 24 k-points) on 16 vCPUs, summing to 2.7 min.", "Together these used 85 vCPU-minutes."]}}